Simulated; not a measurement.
{"formula": "Ru3CuGa4", "space_group": "Pmmm", "property": "orbital make-up of the electronic states", "method": {"name": "r²SCAN, with Löwdin's projections of the states", "program": "our DFT code", "known_error": "In our tests on 61 crystals, our DFT code and VASP agreed within 0.05 eV on a centre and 1 point on a share nine times in ten, but another choice of orbitals often changes a share by 10 to 60% of itself, and typically moves a centre by 0.1 eV, or by 0.3 for an early metal's d and 0.7 for a metal's p."}, "notes": ["Our DFT code projects the states on free atoms' orbitals, made orthogonal by Löwdin's method, and our own script averages over energy, so counts and shares are approximate.", "A shell's centre is the mean energy of the middle 80% of its filled states, over all its element's atoms, and its marks are the means around their 10% and 90% points. Its count includes its share of the bonds, so a formally empty shell has one too.", "Energies are from the Fermi level, and states are counted down to −12 eV, or −17 for Ga 4s and Ga 4p. A shell may have gaps between its marks, so its centre is a mean and needn't be a level. Weight in a distant band can pull a mark far out, and the centre too.", "Densities of states are of both spins, and are converged to about 5%, except beside narrow peaks and in dips. Those at the Fermi level are averaged over about 0.1 eV, so beside a steep edge they take in its tail.", "The rest of the states lies in shells that aren't named, such as most elements' outer s, or in no orbital, as between the atoms. Most metals' empty p shells aren't projected on, so their neighbours' counts and shares take in part of that weight."], "values": {"filled_shells": {"Ru 4d": {"electrons_per_atom": 7.5, "centre_eV": -2.43, "lower_mark_eV": -5.3, "upper_mark_eV": -0.8}, "Cu 3d": {"electrons_per_atom": 9.7, "centre_eV": -3.78, "lower_mark_eV": -4.9, "upper_mark_eV": -2.6}, "Ga 4s": {"electrons_per_atom": 1.0, "centre_eV": -7.71, "lower_mark_eV": -10.1, "upper_mark_eV": -4.2}, "Ga 4p": {"electrons_per_atom": 2.1, "centre_eV": -4.42, "lower_mark_eV": -8.6, "upper_mark_eV": -1.5}}, "states_at_the_fermi_level_per_eV_per_atom": 0.23, "mean_states_per_eV_per_atom_in_ranges_from_the_fermi_level": {"−1.5 to 0 eV": 0.69, "−0.3 to 0 eV": 0.24, "0 to 0.3 eV": 0.27, "0 to 1.5 eV": 0.39}, "shares_at_the_fermi_level_percent": {"Ru 4d": 68, "Ga 4p": 21, "Cu 3d": 2, "Ga 4s": 2, "the rest": 7}, "states_at_the_fermi_level_per_eV_per_atom_of_its_element": {"Ru 4d": 0.42, "Cu 3d": 0.043, "Ga 4s": 0.01, "Ga 4p": 0.096}}, "structure": {"cell": {"a": 3.1, "b": 4.098, "c": 8.491}, "sites": [["Ru", "1a", 0, 0, 0], ["Ru", "2r", 0, 0.5, 0.271], ["Cu", "1c", 0, 0, 0.5], ["Ga", "1f", 0.5, 0.5, 0], ["Ga", "1h", 0.5, 0.5, 0.5], ["Ga", "2s", 0.5, 0, 0.2402]], "relaxed_in": "r²SCAN", "starting_structure": "a calculated one from the Alexandria database"}, "ground_state": {"method": "r²SCAN", "program": "our DFT code", "energy_above_hull_meV_per_atom": 10, "magnetic_order": "none"}, "notes_on_the_results": {"notes": ["Within 1.5 eV of the Fermi level the density of states, per eV and atom and averaged over about 0.1 eV, is highest (1.03) at the lower end of that range. Within 1.5 eV of the Fermi level it is lowest (0.23) at −0.05 eV."]}, "run_times": {"this_property": ["Our DFT code, r²SCAN single point with density of states (8 atoms, 495 k-points, 2,688-point k-mesh for the density of states): 19 s on 16 vCPUs (AMD EPYC)."]}}